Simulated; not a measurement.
{"formula": "Ti6NiRh5", "space_group": "Immm", "property": "electric field gradients and quadrupole couplings", "method": {"name": "r²SCAN", "program": "our DFT code", "known_error": "In our tests on 74 crystals, none a known magnet or with a U, 83 quadrupole couplings lay typically 10% from the measured ones, but small ones can be far off, and in four salts with nearly degenerate d orbitals Fe's Mössbauer splittings were mostly 1.6 to 3 times too large."}, "notes": ["The gradients are for atoms at rest. Vzz is the tensor's principal value of largest size. A coupling is the size of eQVzz/h, for the isotope's tabulated quadrupole moment Q (Stone, IAEA, INDC(NDS)-0833, 2021). A site's number counts its element's sites in the structure's order.", "The gradient at Ni is less sure than the known error says. In our repeats of gradients over 0.3 × 10²¹ V/m² that passed our other checks, our DFT code's and VASP's sizes differed by over a quarter at 17 of 48 sites of Ni and 12 of 44 of Ir, against 4% of all others.", "The gradients are those of the magnetic state, whose order, uneven filling of the orbitals or slight distortion can give a site a gradient or an asymmetry that the structure's symmetry forbids. Where it makes a site's atoms differ, the largest is given. An NQR line leaves out the hyperfine field of that order, which would split it."], "caution": "Some of these results are doubtful; see the notes after them.", "values": {"sites": {"Ti1": {"Vzz_1e21_V_per_m2": 0.42, "asymmetry": 0.69, "Vzz_axis": "along a", "isotope": "49Ti", "quadrupole_coupling_size_MHz": 2.49, "highest_NQR_line_MHz": 0.506}, "Ti2": {"Vzz_1e21_V_per_m2": -0.49, "asymmetry": 0.51, "Vzz_axis": "at 72° to its shortest bond (to Ni)", "isotope": "49Ti", "quadrupole_coupling_size_MHz": 2.93, "highest_NQR_line_MHz": 0.612}, "Ni": {"Vzz_1e21_V_per_m2": -0.99, "asymmetry": 0.19, "isotope": "61Ni", "quadrupole_coupling_size_MHz": 3.86, "highest_NQR_line_MHz": 1.94}, "Rh1": {"Vzz_1e21_V_per_m2": 0.87, "asymmetry": 0.45}, "Rh2": {"Vzz_1e21_V_per_m2": 3.32, "asymmetry": 0.03}, "Rh3": {"Vzz_1e21_V_per_m2": 2.64, "asymmetry": 0.06}}}, "structure": {"cell": {"a": 4.145, "b": 6.744, "c": 12.453}, "sites": [["Ti", "4g", 0, 0.2466, 0], ["Ti", "8l", 0, 0.2516, 0.3355], ["Ni", "2b", 0, 0.5, 0.5], ["Rh", "2c", 0.5, 0.5, 0], ["Rh", "4i", 0, 0, 0.1624], ["Rh", "4j", 0.5, 0, 0.331]], "relaxed_in": "r²SCAN", "starting_structure": "a calculated one from the Alexandria database"}, "ground_state": {"method": "r²SCAN", "program": "our DFT code", "energy_above_hull_meV_per_atom": 39, "magnetic_order": "antiferromagnetic"}, "notes_on_the_results": {"notes": ["At Ti1, a coarser mesh of k-points changes the gradient by 6%.", "At Ni, Rh1, Rh2 and Rh3, a coarser mesh of k-points may change the gradient by up to a quarter, or by 0.04 × 10²¹ V/m² where it is small.", "The remaining notes are on the crystal's structure and ground state.", "DFT often gives a metal weak moments that the real one lacks, so this one's may not be real."]}, "run_times": {"this_property": ["Our DFT code, r²SCAN single point with electric field gradients, 2 runs (24 atoms, spin-polarised): 2.1 min (270 k-points) and 4.2 min (560 k-points) on 16 vCPUs (AMD EPYC)."]}}